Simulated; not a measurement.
{"formula": "LaNiAl11", "space_group": "C2/m", "property": "electric field gradients and quadrupole couplings", "method": {"name": "r²SCAN", "program": "our DFT code", "known_error": "In our tests on 74 crystals, 83 quadrupole couplings of various elements lay typically 10% from the measured ones, and within 25% four times in five, though small ones can be far off."}, "notes": ["The gradients are for atoms at rest. Vzz is the tensor's principal value of largest size. A coupling is the size of eQVzz/h, for the isotope's tabulated quadrupole moment Q (Stone, IAEA, INDC(NDS)-0833, 2021). A site's number counts its element's sites in the structure's order.", "The gradient at Ni is less sure than the known error says. In our repeats of gradients over 0.3 × 10²¹ V/m² that passed our other checks, our DFT code's and VASP's sizes differed by over a quarter at 17 of 48 sites of Ni and 12 of 44 of Ir, against 4% of all others."], "caution": "Some of these results are doubtful; see the notes after them.", "values": {"sites": {"La": {"Vzz_1e21_V_per_m2": -1.75, "asymmetry": 0.47, "isotope": "139La", "quadrupole_coupling_size_MHz": 8.71, "highest_NQR_line_MHz": 1.82}, "Ni": {"Vzz_1e21_V_per_m2": -1.06, "asymmetry": 0.23, "isotope": "61Ni", "quadrupole_coupling_size_MHz": 4.15, "highest_NQR_line_MHz": 2.09}, "Al1": {"Vzz_1e21_V_per_m2": -1.07, "asymmetry": 0.84, "Vzz_axis": "towards a neighbouring Ni", "isotope": "27Al", "quadrupole_coupling_size_MHz": 3.8, "highest_NQR_line_MHz": 1.03}, "Al2": {"Vzz_1e21_V_per_m2": 1.24, "asymmetry": 0.73, "Vzz_axis": "at 88° to its shortest bond (to Al)", "isotope": "27Al", "quadrupole_coupling_size_MHz": 4.39, "highest_NQR_line_MHz": 1.21}, "Al3": {"Vzz_1e21_V_per_m2": 1.51, "asymmetry": 0.33, "Vzz_axis": "at 81° to its shortest bond (to Ni)", "isotope": "27Al", "quadrupole_coupling_size_MHz": 5.37, "highest_NQR_line_MHz": 1.58}, "Al4": {"Vzz_1e21_V_per_m2": 1.18, "asymmetry": 0.89, "Vzz_axis": "at 80° to its shortest bond (to Al)", "isotope": "27Al", "quadrupole_coupling_size_MHz": 4.17, "highest_NQR_line_MHz": 1.12}}}, "structure": {"cell": {"a": 5.138, "b": 12.629, "c": 7.2, "beta": 109.41}, "sites": [["La", "2a", 0, 0, 0], ["Ni", "2d", 0, 0.5, 0.5], ["Al", "2c", 0, 0, 0.5], ["Al", "4e", 0.25, 0.25, 0], ["Al", "8j", 0.1093, 0.3908, 0.2367], ["Al", "8j", 0.1834, 0.1749, 0.3601]], "relaxed_in": "r²SCAN", "starting_structure": "a calculated one from the Alexandria database"}, "ground_state": {"method": "r²SCAN", "program": "our DFT code", "energy_above_hull_meV_per_atom": 48, "magnetic_order": "none"}, "notes_on_the_results": {"notes": ["By Löwdin's projections, Al2's p orbital along the axis of Vzz holds 0.68 electrons, and the two across it 0.73 each on average; Al3's p orbital along the axis of Vzz holds 0.69 electrons, and the two across it 0.75 each on average; Al4's p orbital along the axis of Vzz holds 0.64 electrons, and the two across it 0.71 each on average. These counts move charge from anions to cations, so they compare only between sites with like neighbours, and to about 0.03 electron. In our tests an imbalance of under 0.2 electron followed the gradient poorly.", "At La and Ni, a coarser mesh of k-points may change the gradient by up to a quarter, or by 0.04 × 10²¹ V/m² where it is small.", "Where the asymmetry is near 1, Vzz's sign and axis say little."]}, "run_times": {"this_property": ["Our DFT code, r²SCAN single point with electric field gradients, 2 runs (13 atoms): 11 s (450 k-points) and 19 s (900 k-points) on 16 vCPUs (AMD EPYC).", "Our DFT code, r²SCAN single point (13 atoms, 450 k-points): 16 s on 16 vCPUs (AMD EPYC).", "Together these used 12 vCPU-minutes."]}}